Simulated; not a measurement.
{"formula": "Sc4OsCu2Ga", "space_group": "R-3m", "property": "optical response and colour of a metal", "method": {"name": "r²SCAN", "program": "dft", "known_error": "In our tests on 21 metals, its reflectance near 633 nm missed the measured one by 4 percentage points in the median, but by 19 to 28 in copper, TiN and AuAl₂, and in an earlier test by 38 in VN."}, "notes": ["The spectrum is that of independent particles, without local fields or spin–orbit coupling. The free electrons' damping isn't calculated, but taken as 0.1 eV. The transitions between bands are smeared by 0.1 eV, and their lifetimes, which would smooth peaks and dips, are left out.", "A reflectance is a flat surface's at normal incidence, and the colour is that of its mirror reflection in daylight. They and ε are means over polarisations. The film is free-standing and has that mean ε, and the sunlight is AM1.5G. The sphere is far smaller than the wavelength, and a value for a range is a mean over photon energy. The dip is the lowest clear local minimum from 390 to 750 nm, and its place is only rough.", "r²SCAN puts the filled d bands of Cu too high, so any transitions from them begin too low, in a true metal by some tenths of an eV.", "The lowest plasmon is taken as the first energy at which ε₁ rises through zero with an ε₂ under 2, or under 5 if that zero is sharp. The strongest peak of energy loss can lie far higher. Over 8 eV ε₁ often grazes zero, so the plasmon can be many eV wide, and another zero could have counted. Its energy hasn't been tested against measurement."], "values": {"unscreened_plasma_energy_of_free_electrons_eV": 3.94, "least_unscreened_plasma_energy_over_polarisations_eV": 3.52, "polarisation_of_plasmon_and_onset": "across c", "lowest_plasmon_eV": 13.57, "interband_onset_eV": null, "reflectance_percent": {"450 nm": 47, "550 nm": 43, "633 nm": 37, "650 nm": 36}, "permittivity_at_633_nm": {"ε1": 5.9, "ε2": 11}, "dip_in_reflectance": {"wavelength_nm": 670, "reflectance_percent": 35}, "interband_ε2": {"0.5 eV": 91, "0.75 eV": 49, "1 eV": 24, "1.25 eV": 12, "1.5 eV": 8.9, "2 eV": 11, "3 eV": 12, "5 eV": 10}, "colour_CIELAB": {"L*": 71, "a*": -3, "b*": -4, "C*": 5}, "sunlight_absorbed_by_an_opaque_piece_percent": 46, "daylight_through_a_10_nm_film_percent": 31, "width_of_hyperbolic_range_eV": 0.0, "absorption_of_a_small_sphere_in_water_um2_per_um3": {"400 to 700 nm": 15, "700 to 1350 nm": 9.9}, "mean_interband_ε2_from_800_to_2500_nm": 32}, "structure": {"cell": {"a": 4.596, "c": 22.662}, "sites": [["Sc", "6c", 0, 0, 0.1204], ["Sc", "6c", 0, 0, 0.3712], ["Os", "3a", 0, 0, 0], ["Cu", "6c", 0, 0, 0.2495], ["Ga", "3b", 0, 0, 0.5]], "relaxed_in": "r²SCAN", "starting_structure": "a calculated one from the Alexandria database"}, "ground_state": {"method": "r²SCAN", "program": "dft", "energy_above_hull_meV_per_atom": 0, "magnetic_order": "none"}, "notes_on_the_results": {"notes": ["The free electrons' plasma energy is 3.94 eV (4.1 across c and 3.5 along c). The plasmon is given for light polarised across c, where the crystal conducts best. That polarisation's ε₁ first rises through zero at 1.72 eV, but with an ε₂ of 7.8 that is too damped to count as a plasmon. The lowest zero that is sharp, or has little loss, is the plasmon at 13.57 eV.", "Up to 8 eV, the mean ε₂ of the transitions between bands has local peaks of 16 at 2.5 eV and 16 at 4.2 eV. For light polarised across c, the ε₂ of the transitions between bands is already over 1 at 0.3 eV, the lowest energy that is looked at, so no onset is given. A clear window, in which it stays under 1 just above the plasmon, is looked for only where the plasmon lies under 5 eV.", "At 633 nm, depending on the polarisation, it reflects 35% across c and 42% along c, a contrast of 7 points.", "Between 0.5 and 5 eV, a small sphere of it in water absorbs with its most prominent peak at 1.62 eV, where its cross-section for each volume is 18 μm² per μm³ and ε is −2.4 + 8.2i for the polarisation that absorbs most. By 5 eV that cross-section has risen further, to 50. The sphere's plasmon needs ε₁ near −3.5 and a small ε₂.", "From 1.50 eV to 1.72 eV, ε₁ is negative for one polarisation and positive for another. But to count as hyperbolic it has to be larger in size than ε₂ in both, and no such range is 0.05 eV wide. Within that stretch it comes nearest at 1.62 eV, where ε is −2.4 + 8.2i across c and 3.2 + 12i along c."]}, "run_times": {"this_property": ["r²SCAN single point with independent-particle optics (8 atoms, 500 k-points, 124 bands, k·p interpolation between the k-points): 91 s on 4 vCPUs (Intel Xeon)."]}}